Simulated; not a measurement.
{"formula": "ZnSb2Te", "space_group": "R3m", "property": "infrared spectrum", "method": {"name": "r²SCAN+rVV10, from the harmonic vibrations at Γ and the Born charges, with the response to a field in r²SCAN", "program": "dft", "known_error": "In our tests of r²SCAN on 200 measured infrared and Raman lines of 41 crystals, half of the frequencies were within 1.6% and nine in ten within 7%, soft ones worst, but no intensity was compared with a measurement."}, "notes": ["By symmetry, the optical modes are 3A1 + 3E, seen in both Raman and infrared spectra.", "Only a few kinds of bond are examined in naming a mode's motion, so it may also stretch others.", "The lines are at their harmonic, transverse frequencies. Stability away from Γ wasn't calculated. Intensities are areas, averaged over directions and for a mole of the formula as it's written. A relative one has the largest as 100. Brackets give the direction of the field that is absorbed. Only the main shares of the kinetic energy are given.", "The remaining notes are on the crystal's structure and ground state.", "Without spin–orbit coupling, a narrow gap in r²SCAN+rVV10 of a compound of Sb, Te, Hg or Tl can be too wide as well as too narrow."], "caution": "Some of these results are doubtful; see the notes after them.", "values": {"infrared_active_lines": 6, "strongest_line_cm-1": null}, "structure": {"cell": {"a": 4.241, "c": 23.973}, "sites": [["Zn", "3a", 0, 0, 0], ["Sb", "3a", 0, 0, 0.1126], ["Sb", "3a", 0, 0, 0.8432], ["Te", "3a", 0, 0, 0.6296]], "relaxed_in": "r²SCAN+rVV10", "starting_structure": "a calculated one from the Alexandria database"}, "ground_state": {"method": "r²SCAN+rVV10", "program": "dft", "energy_above_hull_meV_per_atom": 89, "magnetic_order": "none"}, "notes_on_the_results": {"notes": ["In r²SCAN+rVV10 the gap is only 0.08 eV, under our limit of 0.1 eV, below which the response to a field may not be converged. So the spectrum's numbers are only as calculated, and none but the number of lines counts as a value.", "The Born charges, as means over directions and each element's atoms, are 1.94 for Zn, 0.43 for Sb and −2.80 for Te. A line's dipole needn't follow from the mean Born charges, since their principal values run from −0.37 to 1.31 for Sb.", "Spin–orbit coupling closes the gap in r²SCAN+rVV10, so these values, which leave it out, may be far off."]}, "run_times": {"this_property": ["r²SCAN+rVV10 finite-difference Γ-point phonons with their ground state (4 atoms, 392 k-points): 26 s on 16 vCPUs (Intel Xeon).", "r²SCAN DFPT permittivity and Born charges with their ground state (4 atoms, 392 k-points, 5,292-point k-mesh for the density and further k-points of its own for the field's response): 1.8 min on 16 vCPUs (Intel Xeon).", "Together these used 36 vCPU-minutes."]}}